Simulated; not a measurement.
{"formula": "Ta2O5", "space_group": "C2/c", "property": "self-trapping of a carrier as a small polaron", "of": {"carrier": "electron"}, "method": {"name": "r²SCAN supercell at one k-point, searched from several distortions in PBEsol, with the carrier's self-interaction avoided by taking its energy from an orbital of the distorted, neutral cell and its forces from a run with a twentieth of it, and corrected for the cell's size", "program": "VASP 6.6.1, with our DFT code for the permittivities, and pydefect 0.10.1 for the correction", "known_error": "In 34 cases in oxides and halides, of which only three were free holes, it agreed with measurement on whether a carrier traps itself."}, "notes": ["A starting distortion around a single atom was calculated for Ta, and for no other element.", "The values leave out spin–orbit coupling.", "The remaining notes are on the crystal's structure and ground state.", "In a wide-gap oxide of Ti, V, Nb, Ta, Mo or W, the gap in r²SCAN is typically 0 to 15% below the measured edge of absorption, by our tests."], "caution": "Some of these results are doubtful; see the notes after them.", "values": {"trapping_energy_eV": 0.0}, "structure": {"cell": {"a": 12.82, "b": 4.867, "c": 5.534, "beta": 103.83}, "sites": [["Ta", "8f", 0.1403, 0.2463, 0.2653], ["O", "4e", 0, 0.1032, 0.25], ["O", "8f", 0.1103, 0.4452, 0.975], ["O", "8f", 0.2049, 0.0707, 0.6276]], "relaxed_in": "r²SCAN", "starting_structure": "a calculated one from the Open Quantum Materials Database"}, "ground_state": {"method": "r²SCAN", "program": "our DFT code", "energy_above_hull_meV_per_atom": 0, "magnetic_order": "none"}, "notes_on_the_results": {"notes": ["The supercell has 70 atoms, and its images lie 9.7 Å apart. In that cell, at one mean-value k-point, away from Γ, VASP relaxed two starting distortions with PBEsol, in which none bound the electron, and then the likeliest of them with r²SCAN. In r²SCAN, at that k-point, the undistorted cell's lowest empty orbital is 94% on Ta and 6% on O, counting only what lies within spheres about the atoms, which would miss much of it if it is s-like.", "No self-trapped electron was found. Held on a single Ta (one with 6 O neighbours), it costs 0.10 eV more than a free electron at the conduction-band bottom, and is on the verge of spreading out. So the trapping energy is given as 0, though that cost is within this method's error. A large polaron, wider than the cell, isn't ruled out."]}, "run_times": {"this_property": ["Our DFT code, r²SCAN single point (14 atoms, 60 k-points): 4 s on 4 vCPUs (AMD EPYC).", "Our DFT code, r²SCAN DFPT Γ-point phonons, permittivity and Born charges with their ground state (14 atoms, 60 k-points, 60-point k-mesh for the density and further k-points of its own for the field's response): 23 s on 16 vCPUs (AMD EPYC).", "pydefect, finite-size charge corrections, 2 runs: 2 s each on 4 vCPUs (AMD EPYC)."]}}